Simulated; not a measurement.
{"formula": "HgCd4Se5", "space_group": "R3m", "property": "vacancy", "of": {"defect": "Cd vacancy", "site": ["Cd", "3a", 0, 0, 0.4], "charge": 0}, "method": {"name": "r²SCAN+rVV10 supercell, relaxed in a fixed cell", "program": "dft", "known_error": "In 25 pure metals the vacancy's energy was 0.3 eV from the measured one on average and up to 1.1 eV off, and five vacancies other than O's in compounds with a gap were 0.2 to 1.1 eV too low; no alloy or metallic compound was checked, and of magnetic compounds only two oxides, whose O vacancies were 0.3 and 0.9 eV too high."}, "notes": ["It is in a supercell of 70 atoms that repeats every 11.4 Å.", "In the compound the chemical potential of Cd is at most its element's, and wherever it is lower, the vacancy costs less by as much.", "This functional tends to spread holes that may really be localised, with a distortion and a deep level, and no starting structure was made to localise a single one.", "Only the neutral defect was calculated, though in a crystal with a gap a charged one may cost less.", "An element's sites are numbered in the order in which the structure lists them.", "The values leave out spin–orbit coupling."], "caution": "Some of these results are doubtful; see the notes after them.", "values": {"formation_energy_with_its_atom_put_in_its_element_eV": 3.19, "the_same_with_no_atom_moved_eV": 3.82, "element_as": "hcp Cd (space group P6_3/mmc)", "change_of_net_moment_muB": 0.0}, "structure": {"cell": {"a": 4.322, "c": 52.879}, "sites": [["Hg", "3a", 0, 0, 0], ["Cd", "3a", 0, 0, 0.1997], ["Cd", "3a", 0, 0, 0.4], ["Cd", "3a", 0, 0, 0.5995], ["Cd", "3a", 0, 0, 0.7999], ["Se", "3a", 0, 0, 0.0503], ["Se", "3a", 0, 0, 0.2497], ["Se", "3a", 0, 0, 0.45], ["Se", "3a", 0, 0, 0.6494], ["Se", "3a", 0, 0, 0.8499]], "relaxed_in": "r²SCAN+rVV10", "starting_structure": "a calculated one from the Alexandria database"}, "ground_state": {"method": "r²SCAN+rVV10", "program": "dft", "energy_above_hull_meV_per_atom": 7, "magnetic_order": "none"}, "notes_on_the_results": {"notes": ["Of the sites that DFT relaxed, the cheapest is Cd2.", "Relaxing moves the nearest atoms: 4 Se by 0.29 Å inwards on average.", "The crystal's gap in r²SCAN+rVV10 is 0.48 eV, and the vacancy leaves 2.0 holes in the valence band or near it. Electrons or holes crowd the band of so small a cell, and an estimate of that, 0.29 eV, has been taken off the energy. Even so, the vacancy's energy can lie 0.5 eV from a lone one's.", "A learned potential (PET-OMat) gave DFT its first guesses, and found no other low minimum by pushing the atoms around this vacancy. From the undistorted crystal, DFT reached the same energy. Six further starting structures for DFT, on three of the sites, had a new bond between two of the vacancy's anions. Those gave no clearly lower form. Also relaxed: Cd3 from its first guess, 0.03 eV higher (its largest move is Se's 0.39 Å); Cd1 from its first guess, 0.14 eV higher (its largest move is Se's 0.28 Å); Cd3 from a starting structure with bonded anions, 0.18 eV higher, but 0.11 eV lower without our estimates for crowded bands (its largest move is Se's 1.06 Å and its shortest new contact is Se–Se at 2.40 Å); Cd2 from a starting structure with bonded anions, 0.20 eV higher, but 0.08 eV lower without our estimates for crowded bands; Cd4, 0.17 eV higher; Cd2 from a starting structure with bonded anions, 0.36 eV higher; Cd3 from a starting structure with bonded anions, 0.39 eV higher; Cd1 from a starting structure with bonded anions, 0.56 eV higher. A hybrid might put the form with bonded anions lowest, since a functional without exact exchange favours holes that are spread out. HSE with 34.5% exact exchange and spin–orbit coupling puts the Te–Te pair of CdTe's Cd vacancy 0.52 eV under the tetrahedral form (Kavanagh et al., arXiv:2103.00984).", "The remaining notes are on the crystal's structure and ground state.", "In r²SCAN+rVV10, a gap as narrow as this crystal's is often half the real one, or less."]}, "run_times": {"this_property": ["The learned potential PET-OMat, relaxations of a supercell with a vacancy (69 atoms, 4 defect positions): 49 s on 16 vCPUs (AMD EPYC).", "r²SCAN+rVV10 relaxation in a fixed cell, 13 runs (8 k-points): from 87 s (69 atoms, 4 steps) to 3.1 min (69 atoms, 9 steps) on 16 vCPUs (AMD EPYC), summing to 28 min.", "r²SCAN+rVV10 single point, 34 runs: from 19 s (10 atoms, 168 k-points) to 3.0 min (69 atoms, 8 k-points, spin-polarised) on 16 vCPUs (AMD EPYC), summing to 70 min.", "r²SCAN+rVV10 single point (10 atoms, 56 k-points): 25 s on 4 vCPUs (AMD EPYC).", "Together these used 26 vCPU-hours.", "Its runs, timed or not, include those on the perfect crystal, but not any shared ones behind its element's energy."]}}